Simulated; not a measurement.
{"series": "Binding of C₂H₄NO₂⁻, to give Fe(II) with n × glycinate, at a net charge of +2 − n", "what_changes": "the number of ligands, n", "about": "These values are gathered from the members' own records, and the series may have further members that aren't given here. A pair of members is compared in the methods that have both. The methods disagree on it if two put it in opposite orders, each by more than any stated margin, and it's otherwise too close to tell if one is within that margin. Signs are counted likewise. A percentage is null where the mean size is within the margin. Agreement between methods doesn't show that they're right.", "quantities": [{"quantity": "log₁₀ K of binding, with 12 outer waters", "methods_and_checks": ["Single points in def2-TZVPD and SMD water, with any CCSD(T) in a local approximation (DLPNO) and near its basis limit, on B3LYP-D4's structures and vibrations of the lowest forms that a learned potential proposed, at 25 °C. Any CCSD(T) has ωB97M-V's outer waters. All methods share their arrangements, which scatter by about 6 kJ/mol a solute, so small differences between members may be chance. Against 553 binding constants that were measured, or follow from measured constants, ωB97M-V's values with 12 outer waters were 2.5 powers of ten off on average (50% of their mean size), with a mean error of +1.8. The other methods' average misses were: PBE0-D3(BJ) 3.3, r²SCAN-D4 2.9, CCSD(T) 2.5 (on 131). Between like-charged cases that differ only in the ion or the ligand, the 2741 changes were off by 67% of their measured mean size, and 92% of the 1754 of a power of ten or more had the right sign. Within one oxidation state, the 2708 changes were off by 67% of their measured mean size, and 92% of the 1736 of a power of ten or more had the right sign. The check of ωB97M-V, whose marks were 2 powers of ten, 50% and 85%, was missed."], "members": [{"member": "n = 1", "note": "[Fe(H₂O)₆]²⁺ + C₂H₄NO₂⁻ ⇌ [Fe(C₂H₄NO₂)(H₂O)₄]⁺ + 2 H₂O.", "ωB97M-V": 4.8, "PBE0-D3(BJ)": 5.8, "r²SCAN-D4": 4.5}, {"member": "n = 2", "note": "[Fe(C₂H₄NO₂)(H₂O)₄]⁺ + C₂H₄NO₂⁻ ⇌ [Fe(C₂H₄NO₂)₂(H₂O)₂] + 2 H₂O. Its record lists a doubt.", "ωB97M-V": 7.7, "PBE0-D3(BJ)": 7.8, "r²SCAN-D4": 7.1}], "agreement": {"margin": 0.5, "all methods": {"on_each_member's_sign": {"agree": 2, "disagree": 0}, "on_each_pair's_order": {"agree": 1, "disagree": 0}}, "PBE0-D3(BJ) against ωB97M-V": {"on_each_member's_sign": {"agree": 2, "disagree": 0}, "on_each_pair's_order": {"agree": 1, "disagree": 0}, "mean_difference": 0.55, "mean_absolute_difference_as_percent_of_the_mean_size": 8.8, "mean_absolute_difference_in_changes_between_members_as_percent_of_their_mean_size": 31.0}, "r²SCAN-D4 against ωB97M-V": {"on_each_member's_sign": {"agree": 2, "disagree": 0}, "on_each_pair's_order": {"agree": 1, "disagree": 0}, "mean_difference": -0.45, "mean_absolute_difference_as_percent_of_the_mean_size": 7.2, "mean_absolute_difference_in_changes_between_members_as_percent_of_their_mean_size": 10.3}}}, {"quantity": "log₁₀ K of binding, with no outer waters", "methods_and_checks": ["Single points in def2-TZVPD and SMD water, with any CCSD(T) in a local approximation (DLPNO) and near its basis limit, on B3LYP-D4's structures and vibrations of the lowest forms that a learned potential proposed, at 25 °C. Each species' form was chosen by ωB97M-V, allowing for outer waters, and so needn't be its lowest without them, or in another method. Against 553 binding constants that were measured, or follow from measured constants, ωB97M-V's values with no outer waters were 9.3 powers of ten off on average (185% of their mean size), with a mean error of +9.3. The other methods' average misses were: PBE0-D3(BJ) 10.0, r²SCAN-D4 10.1, LC-ωPBE-D3(BJ) 10.4, CCSD(T) 9.1 (on 188). Between like-charged cases that differ only in the ion or the ligand, the 2741 changes were off by 121% of their measured mean size, and 93% of the 1754 of a power of ten or more had the right sign. Within one oxidation state, the 2708 changes were off by 120% of their measured mean size, and 93% of the 1736 of a power of ten or more had the right sign. The check of ωB97M-V, whose marks were 2 powers of ten, 50% and 85%, was missed."], "members": [{"member": "n = 1", "note": "[Fe(H₂O)₆]²⁺ + C₂H₄NO₂⁻ ⇌ [Fe(C₂H₄NO₂)(H₂O)₄]⁺ + 2 H₂O.", "ωB97M-V": 12.4, "PBE0-D3(BJ)": 13.1, "r²SCAN-D4": 12.9, "LC-ωPBE-D3(BJ)": 13.8}, {"member": "n = 2", "note": "[Fe(C₂H₄NO₂)(H₂O)₄]⁺ + C₂H₄NO₂⁻ ⇌ [Fe(C₂H₄NO₂)₂(H₂O)₂] + 2 H₂O. Its record lists a doubt.", "ωB97M-V": 9.6, "PBE0-D3(BJ)": 10.2, "r²SCAN-D4": 10.0, "LC-ωPBE-D3(BJ)": 10.9}], "agreement": {"margin": 0.5, "all methods": {"on_each_member's_sign": {"agree": 2, "disagree": 0}, "on_each_pair's_order": {"agree": 1, "disagree": 0}}, "PBE0-D3(BJ) against ωB97M-V": {"on_each_member's_sign": {"agree": 2, "disagree": 0}, "on_each_pair's_order": {"agree": 1, "disagree": 0}, "mean_difference": 0.65, "mean_absolute_difference_as_percent_of_the_mean_size": 5.9, "mean_absolute_difference_in_changes_between_members_as_percent_of_their_mean_size": 3.6}, "r²SCAN-D4 against ωB97M-V": {"on_each_member's_sign": {"agree": 2, "disagree": 0}, "on_each_pair's_order": {"agree": 1, "disagree": 0}, "mean_difference": 0.45, "mean_absolute_difference_as_percent_of_the_mean_size": 4.1, "mean_absolute_difference_in_changes_between_members_as_percent_of_their_mean_size": 3.6}, "LC-ωPBE-D3(BJ) against ωB97M-V": {"on_each_member's_sign": {"agree": 2, "disagree": 0}, "on_each_pair's_order": {"agree": 1, "disagree": 0}, "mean_difference": 1.35, "mean_absolute_difference_as_percent_of_the_mean_size": 12.3, "mean_absolute_difference_in_changes_between_members_as_percent_of_their_mean_size": 3.6}}}, {"quantity": "the product's shortest bond from the centre to that ligand, in Å", "methods_and_checks": ["B3LYP-D4 in C-PCM water, with no outer waters. Each species' form was chosen by ωB97M-V, allowing for outer waters, and so needn't be its lowest without them, or in another method."], "members": [{"member": "n = 1", "note": "In [Fe(C₂H₄NO₂)(H₂O)₄]⁺.", "B3LYP-D4": 2.059}, {"member": "n = 2", "note": "In [Fe(C₂H₄NO₂)₂(H₂O)₂].", "B3LYP-D4": 2.095}]}]}